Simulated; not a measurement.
{"fragment": "RhH(CO)4", "formula": "RhC4HO4", "covered_by": "H*, 10 in the cell, or 9.9 a nm²", "face": "Rh(111)", "about": "Part of a network of reactions for the thermal atomic layer deposition of Rh on itself. The slab was cut from the crystal at rev-vdW-DF2's lattice (a = 3.811 Å), and is 6.6 Å thick, with its lowest 50% of atoms held. In rev-vdW-DF2's tests of this slab with Cl, CO and an adatom, a finer k-mesh than the energies' moved an energy of adsorption by up to 0.01 eV (0.6%), a wider cell (where the site was the same) by 0.04 eV (2.1%), and more held layers by 0.06 eV (3.0%), where the percentages are of those energies' mean size. The clean slab has no moment in rev-vdW-DF2, but r²SCAN+rVV10 has a magnetic state that is 3 meV an atom lower, which isn't used.", "method": "Plane-wave PAW DFT in our DFT code. rev-vdW-DF2 made the structures and vibrations, from starts that learned potentials proposed, and r²SCAN+rVV10, optB88-vdW and RPBE are single points on those structures. optB88-vdW is close kin to rev-vdW-DF2, so their agreement shows little. RPBE has no dispersion, so it binds large fragments too weakly, to the slab and to each other. A star marks what is adsorbed. Energies are electronic, with no zero-point energy unless they say so. PET-MAD ran with D3 dispersion. The slab is Rh64, with its lowest 32 atoms held, in a cell of 1.01 nm² by 25 Å, with a dipole correction. Its k-mesh is 2×2 shifted for structures and 3×3 shifted for energies, which are extrapolated from a Gaussian smearing of 0.2 eV. Each energy had a search for lower electronic states. rev-vdW-DF2's also tested for a magnet, and the other methods have spin only where it found one. In a bond or a structure the slab's atoms are marked (s) and the layer's (l), and z is from the slab's highest atom under the layer alone. Atoms count as bonded within 1.22 times the sum of their covalent radii plus 0.1 Å, and hollows of different stacking aren't told apart. Wavenumbers are with the slab held still, so by the reduced mass the stretch of a bond to one of its atoms is too low, by up to about half where that atom is much the lighter. The layer is held still too, so the stretch of a heavy atom's bond to one of its light atoms can be several times too low. The layer's copies are spectators, and whatever the equation names is added to them. Every structure has that same count, which stay whole on the slab but are arranged anew, and its energy is taken against the layer alone, as its own search arranged it, which needn't be the lowest way. What is added can squeeze the spectators into the rest of a small cell, which can cost more than on a wide face at this coverage. Only a metal atom that is added, bare or in a complex, may bond to spectators, and not if one of its ligands is their like. Any other bond to one counts as another species, and so as another step. Whether such a layer would form, or last at a process's temperature, isn't tested here.", "the_layer_alone_in_rev-vdW-DF2": {"copies_by_their_bonds": {"H to 3 Rh": 10}}, "known_errors": ["Against 9 binding energies of H, O and small molecules on Ru, Rh and Ir, derived from measurements, the mean absolute error was 0.33 eV (29% of the mean size) in rev-vdW-DF2, 0.49 (43%) in r²SCAN+rVV10, 0.33 (29%) in optB88-vdW and 0.29 (25%) in RPBE. In rev-vdW-DF2, all of them were too strong. RPBE's error is mostly that of NH₃ and two alkanes, which it binds too weakly or not at all. In rev-vdW-DF2, 7 differences between them of over 0.2 eV (0.61 on average) were 25% off, and 100% had the right sign. So rev-vdW-DF2 missed our pass mark (0.2 eV and 25%, with differences under 50% off and 85% right in sign). Trends between faces are barely tested. No measured case had a halogen, a precursor or a large ligand, or was on Mo or a compound.", "In all 26 whole reactions that were checked against tabulated enthalpies (of metal halides, carbonyls and RuO₄), all four methods put the way from the gaseous precursor to the film too far uphill, by a mean 1.6 to 1.9 eV a molecule (47% to 57% of the mean size). Their spread doesn't show this error, and how it's shared among the steps is unknown.", "That check is of clean faces. Among spectators only two values were checked, water's binding among O on Ru and CO's barrier to burning among O on Rh (with 0.44 of a layer, against the measured 0.5), and the mean absolute error was 0.18 eV (20% of the mean size) in rev-vdW-DF2, 0.33 (37%) in r²SCAN+rVV10, 0.18 (21%) in optB88-vdW and 0.27 (30%) in RPBE. These are too few for a pass.", "A lower arrangement may exist. A fragment that is no step's reactant has seldom had such a start.", "Of 161 random states and tops on covered faces, a search twice as long from another seed found one lower by over 0.1 eV for 29 (18%), by 1.12 eV at most, and only a higher one for 25. It found one for 1 of the 2 that had none.", "In 14 random cases with no spin in the narrower cells, VASP's r²SCAN+rVV10 gave the saddles' heights over their two ends within 0.008 eV of this program's on average (1.0% of their mean size), and 0.04 eV at worst."], "search": "The learned potential PET-MAD relaxed 56 starts, and then 64 changes to the lowest. The starts brought the free molecule down onto the layer or into a hole in it, or took its poses from the clean face, so a lower form may lie behind a barrier. One more had DFT's state on the clean face, held while the spectators settled. Some were set aside, as it broke up (23 starts); it bonded to a spectator (1 start). Another learned potential relaxed the lowest again. DFT relaxed 5 of the proposed structures.", "reaction": "RhH(CO)4(g) → RhH(CO)4*", "its_energy_eV": {"covered": {"rev-vdW-DF2": -3.42, "r²SCAN+rVV10": -3.98, "optB88-vdW": -3.37, "RPBE": -1.61, "range": "2.37 eV, 77% of their mean size (0.61 eV without RPBE)", "signs": "agree"}, "clean": {"rev-vdW-DF2": -3.74, "r²SCAN+rVV10": -4.4, "optB88-vdW": -3.64, "RPBE": -2.0}}, "rise_from_the_clean_face_eV": {"rev-vdW-DF2": 0.32, "r²SCAN+rVV10": 0.42, "optB88-vdW": 0.27, "RPBE": 0.39, "range": "0.15 eV, 43% of their mean size (0.15 eV without RPBE)", "signs": "agree"}, "entrance": "PET-MAD pressed the molecule through the layer onto the slab and lifted it off in several ways, and DFT relaxed only the highest point of the lowest one or two, with the height of its centre held and springs that keep its bonds from stretching far, which can raise it. A point whose layer then moved by over 0.8 Å is passed over, so the easiest way in may be lower. It lay 3.3 Å from the slab, and at -0.37 eV against the free molecule in rev-vdW-DF2. So no clear barrier over the gas was seen, but the potential may hide one further in.", "in_rev-vdW-DF2": {"bonded": "Rh to 4 Rh; C to 1 Rh (×3); H to 1 Rh", "bonded_on_the_clean_face": "Rh to 3 Rh; C to 1 Rh (×3); H to 3 Rh", "bonds_to_the_slab_Å": {"Rh1–Rh(s)": [2.62, 2.68, 2.93, 3.01], "C2–Rh(s)": [2.0], "C4–Rh(s)": [2.05], "C8–Rh(s)": [1.95], "H10–Rh(s)": [1.69]}, "own_bonds_Å": {"Rh1–C2": 2.12, "C2–O3": 1.17, "Rh1–C4": 2.0, "C4–O5": 1.18, "Rh1–C6": 1.91, "C6–O7": 1.15, "Rh1–C8": 2.22, "C8–O9": 1.17, "Rh1–H10": 1.9}, "bader_charge_e": -0.37, "bader_charges_e": {"Rh1": 0.43, "C2": 0.87, "O3": -1.07, "C4": 0.86, "O5": -1.08, "C6": 1.02, "O7": -1.08, "C8": 0.88, "O9": -1.08}, "work_function_eV": {"the_layer_alone": 5.47, "with_it": 5.94}, "wavenumbers_cm-1": "38 47 56 62 72 85 103 148 153 203 226 269 310 338 372 378 386 409 427 438 449 459 495 511 762 1409 1811 1829 1858 2050", "to_the_nearest_spectators_Å": ["C2–H(l) 2.34", "C8–H(l) 2.42", "H10–H(l) 2.72"], "structure_Å": "Rh1 0.00 0.00 2.16; C2 -1.81 -1.09 2.24; O3 -2.38 -1.55 3.16; C4 -0.94 1.76 2.02; O5 -1.34 2.61 2.73; C6 0.16 -0.13 4.05; O7 0.25 -0.18 5.19; C8 2.08 0.79 2.11; O9 2.84 0.86 3.00; H10 0.84 -1.57 1.49; Rh(s) -2.09 -1.05 0.26; Rh(s) 0.57 -1.16 -0.12; Rh(s) -0.88 1.34 0.02; Rh(s) 1.85 1.19 0.22; H(l) -3.58 -1.86 0.92; H(l) 1.84 2.89 0.95; H(l) 0.52 -4.21 0.95"}, "doubts": ["Some of these results are doubtful; see the notes after them."], "notes_on_the_results": {"doubts": ["In rev-vdW-DF2 2 of 5 starts of RhH(CO)4* didn't stay as they were. The lowest of those became RhH(CO)3* + CO*, 0.19 eV below the given state, which may be short-lived.", "On PET-MAD 24 of 56 starts of RhH(CO)4* broke up, so it may split where it reaches the slab, as most of those starts put it in a ready hole in the layer. Its state is only the lowest that stayed whole.", "RhH(CO)4* on the clean face is 0.26 eV higher in rev-vdW-DF2 in the lowest pose found with no bond past the usual limit.", "In rev-vdW-DF2 3 of 5 starts of RhH(CO)4* on the clean face didn't stay as they were. The lowest of those became RhH(CO)3* + CO*, 0.46 eV below the given state, which may be short-lived.", "On PET-MAD 87 of 112 starts of RhH(CO)4* on the clean face broke up, so it may split as it lands. Its state is only the lowest that stayed whole."]}, "run_times": ["a search for a fragment's layers with the learned potential PET-MAD (88 atoms): 686 s on 16 vCPUs (AMD EPYC).", "anneals by molecular dynamics, and relaxations with a learned potential, and not DFT (74 atoms): 103 s on one shared H100.", "relaxations with a learned potential, and not DFT, 2 runs (74 to 84 atoms): 1 to 2 s each on one shared H100.", "rev-vdW-DF2 relaxation of a slab in our DFT code, 10 runs (74 to 84 atoms): 26 to 568 s each on 16 vCPUs (AMD EPYC, Intel Xeon).", "rev-vdW-DF2 single point on a slab in our DFT code, with a search for lower electronic states, 8 runs (74 to 84 atoms): 24 to 1,166 s each on 16 vCPUs (AMD EPYC, Intel Xeon).", "a search for a fragment's poses with the learned potential PET-MAD (74 atoms): 1,387 s on 16 vCPUs (AMD EPYC).", "a search for a fragment's poses among spectators with the learned potential PET-MAD (84 atoms): 990 s on 16 vCPUs (Intel Xeon).", "a search for spectators' places around a held fragment with the learned potential PET-MAD (84 atoms): 57 s on 16 vCPUs (AMD EPYC).", "r²SCAN+rVV10 single point on a slab in our DFT code, with a search for lower electronic states, 4 runs (74 to 84 atoms): 142 to 358 s each on 16 vCPUs (AMD EPYC, Intel Xeon).", "optB88-vdW single point on a slab in our DFT code, with a search for lower electronic states, 4 runs (74 to 84 atoms): 48 to 134 s each on 16 vCPUs (AMD EPYC, Intel Xeon).", "RPBE single point on a slab in our DFT code, with a search for lower electronic states, 4 runs (74 to 84 atoms): 50 to 86 s each on 16 vCPUs (AMD EPYC, Intel Xeon).", "rev-vdW-DF2 force constants of an adsorbate by finite differences in our DFT code, 2 runs (84 atoms): 646 to 2,296 s each on 16 vCPUs (Intel Xeon).", "rev-vdW-DF2 relaxation with a molecule's height held in our DFT code, with the learned potential PET-MAD choosing the steps, 2 runs (84 atoms): 146 to 155 s each on 16 vCPUs (AMD EPYC)."]}